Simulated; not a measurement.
{"formula": "TiV2Al", "space_group": "P4/mmm", "property": "magnetocrystalline anisotropy and orbital moments", "method": {"name": "r²SCAN with spin–orbit coupling, in the projected form, by second variation, summed by tetrahedra, without the spins' canting", "program": "dft", "known_error": "On 20 ferromagnetic metals in our tests, given their measured structures and orders, it had the measured easy direction for 16 and the anisotropy constant within a factor of two for 10, but another order can reverse its sign. r²SCAN has no unique form for spins that can tilt. On 60 random magnets with small cells, in the DFT code but with smearing, older PAW data and coarser k-meshes, the spin–orbit part in its multicollinear form, which we trust less, differed from the projected form's by a median of 21%, and had the other sign for 6."}, "notes": ["In the calculated order, spins are opposed in all of the V–V pairs at 2.66 Å and in none at 3.76 Å. The real crystal's pattern can be another.", "The anisotropy is for 0 K, and includes the dipolar energy. We haven't tested the orbital moments against measurements.", "The remaining notes are on the crystal's structure and ground state.", "r²SCAN can give a metal moments that are too large, or that the real one lacks, and can choose the wrong order."], "values": {"anisotropy_constant_MJ_per_m3": 0.17, "anisotropy_energy_meV_per_magnetic_atom": 0.033, "easy_axis": "c", "direction_is_clear_of_the_k_point_error": true, "orbital_moments_μB": {"spins along c": {"V": -0.018}, "spins along a": {"V": -0.019}}}, "structure": {"cell": {"a": 3.764, "c": 4.272}, "sites": [["Ti", "1a", 0, 0, 0], ["V", "2e", 0, 0.5, 0.5], ["Al", "1c", 0.5, 0.5, 0]], "relaxed_in": "r²SCAN", "starting_structure": "a calculated one from the Alexandria database"}, "ground_state": {"method": "r²SCAN", "program": "dft", "energy_above_hull_meV_per_atom": 90, "magnetic_order": "antiferromagnetic"}, "notes_on_the_results": {"notes": ["Spin–orbit coupling is added to the collinear state by second variation. In r²SCAN the spin moments within atomic spheres are V ±1.45 μB.", "The easy axis is c. Spins at right angles to it, along a, cost 0.0330 meV per magnetic atom more, so K = 0.175 MJ/m³, to within about 0.002 from the k-points and how they are summed.", "In meV per magnetic atom, the energy along a less that along c is made of +0.0160 from spin–orbit coupling in second variation with smearing, +0.0006 from removing the smearing and +0.0164 from the dipolar fields between the atoms (without a sample's shape). Half the change in each element's spin–orbit energy is Ti +0.0017, V +0.0135, Al +0.0009. That splits what two elements cause together equally between them, and would add up to the first part if second order were exact.", "Orbital moments are means over a site's atoms, projected on orthogonalised (Löwdin) atomic orbitals, in second variation, and positive where parallel to the atom's spin.", "The dipolar part is summed over the spin density of the run without spin–orbit coupling. It leaves out each atom's field on itself, taking an atom to be all the points that lie nearest to it. With touching spheres as the atoms, it would be +0.0180 meV per magnetic atom, in place of +0.0164.", "In its projected form, r²SCAN sees the spin density only along the direction that is being tested, so a tilt of the spins away from that direction has no exchange field. Symmetry lets the spins cant when they lie along some of these directions. The projected form leaves out the energy of that canting, which can exceed the whole anisotropy, and reverse its sign.", "The finest k-mesh has 5,488 points. The directions' energies are summed on it by tetrahedra, which have no smearing but converge more slowly with the k-mesh. The density, the spin and orbital moments and the elements' shares have a Gaussian smearing of 0.1 eV. The PAW data and the cutoff, of 429 eV, are the defaults of the DFT code.", "The remaining notes are on the crystal's structure and ground state.", "Another structure of this formula, one built by analogy with a form of Mn₂TiAl, in space group Fm-3m, lies 52 meV per atom below the crystal."]}, "run_times": {"this_property": ["r²SCAN single point (4 atoms, 686 k-points, spin-polarised): 9 s on 4 vCPUs (Intel Xeon).", "NumPy and SciPy, dipolar sum over the spin density: 1 s on 4 vCPUs (Intel Xeon).", "r²SCAN single point with force-theorem magnetic anisotropy, continued from the converged state (4 atoms, 686 k-points, 5,488-point k-mesh for the non-self-consistent bands, spin-polarised): 65 s on 4 vCPUs (Intel Xeon).", "Together these used 5.0 vCPU-minutes."]}}